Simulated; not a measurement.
{"film": "silicon-rich hydrogenated amorphous silicon nitride (SiN:H) with 13% H", "guest": "Os", "charge": "0", "method": "Plane-wave PAW DFT in our DFT code, at Γ, in fixed periodic cells with one added atom of the guest. Many starts were proposed by a learned potential, and r²SCAN found every structure here, with a cutoff of 330 eV, coarse grids and a held total spin. Energies are single points at those structures, with a free spin and the program's search for lower electronic states, in r²SCAN, r²SCAN+rVV10 and PBEsol at 570 eV, and in HSE06 and DD-PBE0 at 510 eV. (The cutoffs are smooth, and the program's warnings quote their upper ends, 10% higher.) Another method may prefer another site, spin or path than r²SCAN's. DD-PBE0 is PBE0 with 1/ε∞ of exact exchange, here 0.25. A full shell with a wide gap was tested for a magnetic state only in r²SCAN. There is no spin–orbit coupling, and no thermal or zero-point term. A cell's highest filled and lowest empty Kohn–Sham levels are given where they lie at the guest, shifted for its images, which can put them outside the gap.", "cells": "The film is modelled by 5 periodic cells, with no surface, which were chosen from 12 for a low energy and a wide gap. Each was built from chosen groups, with no dangling bond, by Wooten, Winer and Weaire's bond switching on our own rough springs, at a chosen 2.6 g/cm³, so its chemistry is assumed, and a deposited film has more defects. The learned potential PET-MAD-S 1.6 then relaxed each, with or without a brief anneal, and kept whichever of 50 or more local disturbances lowered it, and r²SCAN+rVV10 relaxed it to zero stress. This record uses 2 of them.", "check_against_measurements": "This film and charge haven't been checked. In the method's main check, which it missed, singly charged ions' barriers in SiO₂ and As₂Se₃ were about a quarter too low. Six looser comparisons were from 56% too low to 31% too high, and four disputed or doubtful measurements were missed by factors of 2 to 9.", "known_errors": "Cells' barriers scatter by a median 21% of their mean. A missed chain leaves a barrier too high, and a missed site too low. Searched twice as hard from another seed, 11 barriers under 2.8 eV moved by a mean of 7% (37% at worst). Higher ones are usually too high: 11 moved by a mean of 12% (39% at worst), mostly downwards. The RPA, at r²SCAN's structures, differed from 113 full shells' barriers by a mean of 4%, and VASP's r²SCAN from 14 barriers by 1%. In cells four times as large, 9 barriers at charge +1 moved by a mean of 1.4%, and 3 other saddles weren't found again. Real films have rarer and deeper traps, and other defects, than a few small cells do.", "film_alone": {"atoms_in_a_cell": {"Si": 52, "N": 56, "H": 16}, "density_g_per_cm3": 2.63, "r²SCAN_permittivity_at_Γ_as_a_median_of_three_cells": {"static": 7.06, "optical": 4.07}, "gap_at_Γ_eV": {"r²SCAN": 2.62, "r²SCAN+rVV10": 2.59, "PBEsol": 2.21, "HSE06": 3.29, "DD-PBE0": 4.03}, "flaws_summed_over_these_cells": {"Si with 3 bonds": 2}}, "definitions": "A cell's barrier is the highest top on the lowest chain of hops found that takes the guest from its lowest site to a site at least 10 Å away, and counts from the lowest site. The search, in r²SCAN, pulled the guest from the low sites in many directions, ran elastic bands between some of them, converged the saddles that mattered, and relaxed to both sides of each. The other methods were run only at the first site and r²SCAN's one or two highest tops, so they can miss their own highest. It's that atom's own barrier, with no field and no other defect. The charge is the whole cell's, and the barrier has no correction for its images. The film's strain energy is that of its atoms as they stand, with the guest taken away, over the untouched film. Its lasting change compares the last site with the first, each emptied and relaxed. Two of the film's atoms count as bonded up to 0.33 Å over their covalent radii's sum, unless both are Si, Ge, B or P and they share two or more N, O or C neighbours. A bond is listed as broken or made only if their distance also changes by over 0.5 Å, and a metal's contacts with metals, Si or Ge aren't listed.", "this_charge's_mean_energy_over_the_stablest_at_mid-gap_eV": {"r²SCAN": 0.0, "HSE06": 0.0}, "mean_barrier_eV": {"r²SCAN": 6.79, "r²SCAN+rVV10": 6.76, "PBEsol": 6.38, "HSE06": 7.01, "DD-PBE0": 7.03}, "methods_spread_percent_of_r²SCAN's": 10, "methods_agree_on_the_cells'_order": true, "rates": {"about": "log₁₀ of the rate a second of such a move, from each method's mean barrier, with an assumed prefactor of 10¹³ a second, no field, and the film and the charge unchanged. An error of 0.2 eV is 1.5 powers of ten at 400 °C.", "100 °C": {"r²SCAN": -78.7, "r²SCAN+rVV10": -78.3, "PBEsol": -73.2, "HSE06": -81.7, "DD-PBE0": -81.9, "r²SCAN's_slowest_and_fastest_cells": [-83.8, -73.6]}, "400 °C": {"r²SCAN": -37.8, "r²SCAN+rVV10": -37.6, "PBEsol": -34.8, "HSE06": -39.5, "DD-PBE0": -39.6, "r²SCAN's_slowest_and_fastest_cells": [-40.7, -35.0]}}, "by_cell": {"cell 1": {"search": "17 paths that a learned potential proposed, 502 pulls (166 of them drawing together atoms of the film that had lost a bond) and 13 bands met 334 sites and 71 converged saddles, in 28,417 force calls, of which the last 7,485 gained little or nothing. It had gone on from a lower site that was found after it first ended.", "barrier_eV": {"r²SCAN": 6.41, "r²SCAN+rVV10": 6.31, "PBEsol": 6.02, "HSE06": 6.87, "DD-PBE0": 6.9}, "r²SCAN": {"lowest_site": {"film's_bonds_changed": {"broken": {"Si–Si": 2, "Si–N": 2}, "made": {"Si–N": 1}}, "neighbours_Å": "Si 2.21, Si 2.26, N 2.29, N 2.36, Si 2.38, Si 2.39, Si 2.42", "cell's_moment_μB": 0, "highest_filled_level": {"over_the_film's_valence_edge_eV": -0.18, "share_on_the_guest": 0.12}, "lowest_empty_level": {"over_the_film's_valence_edge_eV": 1.89, "share_on_the_guest": 0.19}, "film's_strain_energy_eV": 5.72, "atoms_within_3.6_Å_of_the_guest_xyz": "Si 0.84 -1.03 1.76; Si -0.45 1.80 1.28; N -1.99 -1.07 0.39; N -0.66 1.51 -1.69; Si 0.04 -1.47 -1.87; Si 2.19 -0.19 -0.93; Si 0.88 2.05 -0.95; Si -2.22 1.88 -0.91; N 1.84 -1.53 -2.03; Si -1.69 -2.18 1.61; Si -3.18 0.18 0.36; N 2.33 1.42 -1.71; N -1.61 2.82 0.45; N -0.37 -1.73 2.76; N -0.89 -0.71 -3.18; Si -0.47 0.94 -3.32; N 2.42 -1.13 2.38"}, "highest_top": {"distance_from_the_lowest_site_Å": 0.9, "film's_bonds_changed_since_then": {"broken": {"Si–N": 2}, "made": {"Si–N": 1}}, "neighbours_Å": "Si 2.26, N 2.29, Si 2.31, Si 2.35, N 2.43, Si 2.45, N 2.73", "cell's_moment_μB": 0.0, "guest's_Hirshfeld_moment_μB": 0.23, "lowest_empty_level": {"over_the_film's_valence_edge_eV": 1.87, "share_on_the_guest": 0.28}, "film's_strain_energy_eV": 6.22, "atoms_within_3.6_Å_of_the_guest_xyz": "Si 0.75 -1.34 1.66; N 0.63 -1.72 -1.38; Si 0.76 1.59 -1.51; Si 1.64 1.11 1.26; N -0.72 0.86 -2.16; Si 1.97 -0.75 -1.25; N -2.01 -1.80 -0.38; N -1.76 2.12 -0.12; N 0.35 2.07 1.90; Si -0.96 -2.08 -1.89; Si -2.32 1.26 -1.44; N 2.13 0.70 -2.24; N -0.59 -2.31 2.16; Si -3.29 -0.49 -0.29; Si -1.82 -2.88 1.03; N -3.30 0.03 1.37"}, "hops": [{"top_eV": 6.41, "neighbours_at_the_top_Å": "Si 2.26, N 2.29, Si 2.31, Si 2.35, N 2.43, Si 2.45, N 2.73", "next_site_eV": 3.03, "neighbours_there_Å": "N 2.03, Si 2.24, Si 2.26, Si 2.27, N 2.29, N 2.51", "guest_moves_Å": 1.7, "film's_largest_move_Å": 2.7, "lesser_sites_passed": 3}, {"top_eV": 6.36, "neighbours_at_the_top_Å": "N 1.90, N 2.00, Si 2.30, Si 2.33, Si 2.34", "next_site_eV": 3.11, "neighbours_there_Å": "N 2.08, N 2.28, Si 2.32, Si 2.33, Si 2.42, Si 2.51", "guest_moves_Å": 4.0, "film's_largest_move_Å": 2.3, "lesser_sites_passed": 6}, {"top_eV": 5.88, "neighbours_at_the_top_Å": "H 1.76, N 2.10, Si 2.13, N 2.50, Si 2.90", "next_site_eV": 3.62, "neighbours_there_Å": "H 1.58, N 2.16, Si 2.33, Si 2.39, N 2.57, N 2.72", "guest_moves_Å": 6.7, "film's_largest_move_Å": 1.7, "lesser_sites_passed": 8}, {"top_eV": 6.07, "top_is": "the highest point of a pull or a band, as no saddle converged", "neighbours_at_the_top_Å": "H 1.65, N 2.08, N 2.24, Si 2.26, Si 2.32", "next_site_eV": 2.41, "neighbours_there_Å": "H 1.58, H 1.59, Si 2.33, Si 2.36, N 2.63, N 2.66", "guest_moves_Å": 2.4, "film's_largest_move_Å": 1.8, "lesser_sites_passed": 9}, {"top_eV": 5.73, "neighbours_at_the_top_Å": "H 1.58, H 1.58, H 1.59, N 2.24, Si 2.38", "next_site_eV": 1.53, "neighbours_there_Å": "H 1.58, H 1.60, N 2.33, Si 2.44, Si 2.56, N 2.64", "guest_moves_Å": 5.8, "film's_largest_move_Å": 3.1, "lesser_sites_passed": 11}, {"top_eV": 4.47, "neighbours_at_the_top_Å": "H 1.58, N 2.17, Si 2.31, Si 2.33, Si 2.36", "next_site_eV": 3.93, "neighbours_there_Å": "H 1.61, N 2.15, Si 2.29, Si 2.30, Si 2.33, N 2.44", "guest_moves_Å": 2.5, "film's_largest_move_Å": 2.2, "lesser_sites_passed": 1}], "film's_bonds_changed_at_the_end": {"broken": {"Si–N": 1, "Si–H": 2}, "made": {"Si–Si": 1, "Si–H": 1, "Si–N": 2}}, "lasting_change_in_the_film_eV": -1.53}}, "cell 2": {"search": "8 paths that a learned potential proposed, 234 pulls (87 of them drawing together atoms of the film that had lost a bond) and 6 bands met 174 sites and 31 converged saddles, in 13,489 force calls, of which the last 7,522 gained little or nothing.", "barrier_eV": {"r²SCAN+rVV10": 7.2, "PBEsol": 6.74, "HSE06": 7.15, "DD-PBE0": 7.16}, "r²SCAN": {"lowest_site": {"film's_bonds_changed": {"broken": {"Si–Si": 1, "Si–N": 1, "Si–H": 1}}, "neighbours_Å": "H 1.66, H 1.73, N 2.18, Si 2.30, Si 2.33, Si 2.45, Si 2.52", "cell's_moment_μB": 0, "highest_filled_level": {"over_the_film's_valence_edge_eV": 0.29, "share_on_the_guest": 0.14}, "lowest_empty_level": {"over_the_film's_valence_edge_eV": 2.26, "share_on_the_guest": 0.1}, "film's_strain_energy_eV": 5.39, "atoms_within_3.6_Å_of_the_guest_xyz": "H -0.80 0.24 -1.44; H -0.79 1.52 0.24; N 1.63 1.02 -1.03; Si -0.12 1.33 1.84; Si 1.53 -1.51 0.83; Si -1.99 -1.15 -0.43; Si -0.95 -1.60 1.58; Si 0.38 -2.08 -1.38; Si 2.13 2.13 0.15; Si 1.45 0.45 -2.63; N 0.48 -2.63 1.60; N 1.25 2.32 1.74; N -1.36 -2.48 -1.41; N 0.93 -1.25 -2.80"}, "highest_top": {"distance_from_the_lowest_site_Å": 10.2, "film's_bonds_changed_since_then": {"broken": {"Si–H": 2, "Si–N": 3, "Si–Si": 1}, "made": {"Si–Si": 2, "Si–N": 2, "Si–H": 3}}, "neighbours_Å": "H 1.65, H 1.68, H 1.91, N 2.08, Si 2.40, Si 2.70", "cell's_moment_μB": 0, "highest_filled_level": {"over_the_film's_valence_edge_eV": 0.28, "share_on_the_guest": 0.25}, "lowest_empty_level": {"over_the_film's_valence_edge_eV": 1.5, "share_on_the_guest": 0.31}, "film's_strain_energy_eV": 8.68, "atoms_within_3.6_Å_of_the_guest_xyz": "H -0.75 -1.32 -0.64; H 0.25 1.31 1.01; H -1.22 1.31 -0.67; N 0.13 -1.42 1.52; Si 0.70 -0.01 2.20; Si 2.39 -0.15 0.27; Si -0.27 -1.39 -2.16; Si 1.61 0.38 -2.14; H -2.28 0.23 1.60; Si -1.00 1.45 -2.22; H -2.56 -1.45 -0.04; N 0.66 1.82 -2.29; N 2.39 0.17 1.99; N -1.42 -0.13 -2.81; N 1.28 -1.12 -2.78; Si -0.03 -3.08 1.39; N -0.38 0.45 3.42; Si -1.92 -0.33 2.95"}, "hops": [{"top_eV": 3.55, "neighbours_at_the_top_Å": "N 2.06, N 2.18, Si 2.21, Si 2.29, Si 2.32, Si 2.43", "next_site_eV": 2.35, "neighbours_there_Å": "H 1.62, N 2.21, Si 2.35, Si 2.43, Si 2.46, Si 2.46", "guest_moves_Å": 2.9, "film's_largest_move_Å": 1.4, "lesser_sites_passed": 1}, {"top_eV": 4.33, "neighbours_at_the_top_Å": "H 1.55, H 1.60, N 2.35, Si 2.40, Si 2.56", "next_site_eV": 2.7, "neighbours_there_Å": "H 1.56, H 1.56, Si 2.34, Si 2.37", "guest_moves_Å": 2.9, "film's_largest_move_Å": 2.1, "lesser_sites_passed": 3}, {"top_eV": 5.21, "neighbours_at_the_top_Å": "H 1.61, N 2.25, H 2.31, N 2.35, Si 2.47", "next_site_eV": 3.42, "neighbours_there_Å": "H 1.61, N 2.10, Si 2.32, Si 2.36, N 2.42", "guest_moves_Å": 2.4, "film's_largest_move_Å": 1.8, "lesser_sites_passed": 2}, {"top_eV": 6.77, "neighbours_at_the_top_Å": "H 1.58, N 2.09, Si 2.26, N 2.31, Si 2.34, N 2.35, N 2.49", "next_site_eV": 4.68, "neighbours_there_Å": "H 1.58, N 2.07, N 2.37, N 2.39, Si 2.42", "guest_moves_Å": 3.0, "film's_largest_move_Å": 4.1, "lesser_sites_passed": 2}, {"top_eV": 5.87, "top_is": "the highest point of a pull or a band, as no saddle converged", "neighbours_at_the_top_Å": "H 1.61, N 2.06, Si 2.28, Si 2.31, N 2.40, N 2.48, N 2.51, Si 2.72", "next_site_eV": 4.63, "neighbours_there_Å": "H 1.66, N 2.24, N 2.30, Si 2.33, Si 2.35, Si 2.54, Si 2.67", "guest_moves_Å": 1.4, "film's_largest_move_Å": 1.0}, {"neighbours_at_the_top_Å": "H 1.65, H 1.68, H 1.91, N 2.08, Si 2.40, Si 2.70", "next_site_eV": 4.45, "neighbours_there_Å": "H 1.60, H 1.66, H 1.79, H 1.99, N 2.30, Si 3.10", "guest_moves_Å": 3.1, "film's_largest_move_Å": 4.5, "lesser_sites_passed": 1}], "film's_bonds_changed_at_the_end": {"broken": {"Si–H": 2, "Si–Si": 2, "Si–N": 3}, "made": {"Si–Si": 2, "Si–N": 4, "Si–H": 2}}, "lasting_change_in_the_film_eV": 2.06}}}, "doubts": ["Some of these results are doubtful; see the notes after them."], "notes_on_the_results": {"doubts": ["At the highest top in cell 1, the state in HSE06 and DD-PBE0 has opposite spins on different atoms, but the structure was found without spin.", "In cell 2 the guest leaves the film damaged, so a lower way probably exists, which may be a collective one."]}, "run_times": ["further relaxations at one charge, in r²SCAN at the searches' cutoff, in our DFT code, 2 runs (125 atoms): 73 to 141 s each on one H100.", "a stretch of the search for hops, in r²SCAN at the searches' cutoff, in our DFT code, 6 runs (125 atoms): 381 to 974 s each on one H100.", "searches for saddles and their ends with a learned potential, and not DFT, 6 runs (125 atoms): 499 to 680 s each on one shared H100.", "saddles from proposed paths, in r²SCAN at the searches' cutoff, in our DFT code, 3 runs (125 atoms): 211 to 253 s each on one H100.", "relaxations of the film with the guest taken out, in r²SCAN at the searches' cutoff, in our DFT code, 3 runs (124 atoms): 182 to 410 s each on 4 vCPUs (AMD EPYC 9755).", "single points in r²SCAN, with the search for lower states, in our DFT code, 9 runs (124 to 125 atoms): 74 to 951 s each on 8 vCPUs (AMD EPYC 9755).", "single points in r²SCAN, then r²SCAN+rVV10, then PBEsol, with the search for lower states, in our DFT code, 5 runs (125 atoms): 241 to 439 s each on 8 vCPUs (AMD EPYC 9755).", "single points in HSE06, then DD-PBE0, with the search for lower states, in our DFT code, 5 runs (125 atoms): 26 to 68 s each on one H100."]}